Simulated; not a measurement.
{"series": "Knocking atoms off a rearranged form of amorphous HfO₂ with F, then modified (O replaced by 2 F: 1 in the cell, or 0.8 per nm²), along the normal", "what_changes": "the kicked atoms", "about": "These values are gathered from the members' own records, and the series may have further members that aren't given here. A pair of members is compared in the methods that have both. The methods disagree on it if two put it in opposite orders, each by more than any stated margin, and it's otherwise too close to tell if one is within that margin. Signs are counted likewise. A percentage is null where the mean size is within the margin. Agreement between methods doesn't show that they're right.", "quantities": [{"quantity": "the frozen removal energy, in eV", "methods_and_checks": ["In VASP, on few k-points. The energy to take the kicked atoms far away with every atom frozen, theirs and the slab's, as single points on the r²SCAN structure. The slab and the free atoms are each neutral, and each the lowest that a few starting spins led to. The other methods start from r²SCAN's electronic states, and only rVV10 has long-range dispersion. Nothing relaxes, so it's more than a desorption energy. It can't be measured."], "members": [{"member": "Hf from atom 78, with 6 bonds to F and O", "note": "Its own record lists doubts.", "r²SCAN": 25.69, "r²SCAN+rVV10": 26.01, "PBEsol": 25.44, "RPBE": 23.04, "HSE06": 25.96}, {"member": "HfF from atom 63, with 7 bonds to F and O", "note": "Its own record lists doubts.", "r²SCAN": 20.72, "r²SCAN+rVV10": 21.02, "PBEsol": 20.08, "RPBE": 17.99, "HSE06": 21.31}, {"member": "HfF from atom 78, with 6 bonds to F, Hf and O", "note": "Its own record lists doubts.", "r²SCAN": 20.68, "r²SCAN+rVV10": 21.09, "PBEsol": 20.27, "RPBE": 17.94, "HSE06": 20.53}], "agreement": {"margin": 0.1, "all methods": {"on_each_member's_sign": {"agree": 3, "disagree": 0}, "on_each_pair's_order": {"agree": 2, "disagree": 1}}, "r²SCAN+rVV10 against r²SCAN": {"on_each_member's_sign": {"agree": 3, "disagree": 0}, "on_each_pair's_order": {"agree": 2, "disagree": 0, "too_close_to_tell": 1}, "mean_difference": 0.343, "mean_absolute_difference_as_percent_of_the_mean_size": 1.5, "mean_absolute_difference_in_changes_between_members_as_percent_of_their_mean_size": 2.2}, "PBEsol against r²SCAN": {"on_each_member's_sign": {"agree": 3, "disagree": 0}, "on_each_pair's_order": {"agree": 2, "disagree": 0, "too_close_to_tell": 1}, "mean_difference": -0.433, "mean_absolute_difference_as_percent_of_the_mean_size": 1.9, "mean_absolute_difference_in_changes_between_members_as_percent_of_their_mean_size": 7.8}, "RPBE against r²SCAN": {"on_each_member's_sign": {"agree": 3, "disagree": 0}, "on_each_pair's_order": {"agree": 2, "disagree": 0, "too_close_to_tell": 1}, "mean_difference": -2.71, "mean_absolute_difference_as_percent_of_the_mean_size": 12.1, "mean_absolute_difference_in_changes_between_members_as_percent_of_their_mean_size": 1.8}, "HSE06 against r²SCAN": {"on_each_member's_sign": {"agree": 3, "disagree": 0}, "on_each_pair's_order": {"agree": 2, "disagree": 0, "too_close_to_tell": 1}, "mean_difference": 0.237, "mean_absolute_difference_as_percent_of_the_mean_size": 1.5, "mean_absolute_difference_in_changes_between_members_as_percent_of_their_mean_size": 14.8}}}]}